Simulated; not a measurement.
{"formula": "Zr2AgGa2", "space_group": "P4/mbm", "property": "electric field gradients and quadrupole couplings", "method": {"name": "r²SCAN", "program": "dft", "known_error": "In our tests on 74 crystals, 83 quadrupole couplings of various elements lay typically 10% from the measured ones, and within 25% four times in five, though small ones can be far off."}, "notes": ["The gradients are for atoms at rest. Vzz is the tensor's principal value of largest size. A coupling is the size of eQVzz/h, for the isotope's tabulated quadrupole moment Q (Stone, IAEA, INDC(NDS)-0833, 2021)."], "caution": "Some of these results are doubtful; see the notes after them.", "structure": {"cell": {"a": 6.697, "c": 4.15}, "sites": [["Zr", "4g", 0.1678, 0.6678, 0], ["Ag", "2b", 0, 0, 0.5], ["Ga", "4h", 0.3667, 0.8667, 0.5]], "relaxed_in": "r²SCAN", "starting_structure": "a calculated one from the Alexandria database"}, "values": {"sites": {"Zr": {"Vzz_1e21_V_per_m2": -7.0, "asymmetry": 0.18, "isotope": "91Zr", "quadrupole_coupling_size_MHz": 29.8, "highest_NQR_line_MHz": 8.88}, "Ag": {"Vzz_1e21_V_per_m2": -1.92, "asymmetry": 0.0}, "Ga": {"Vzz_1e21_V_per_m2": -6.27, "asymmetry": 0.31, "Vzz_axis": "along c", "isotope": "69Ga", "quadrupole_coupling_size_MHz": 25.9, "highest_NQR_line_MHz": 13.2}}}, "ground_state": {"method": "r²SCAN", "program": "dft", "energy_above_hull_meV_per_atom": 69, "magnetic_order": "none"}, "notes_on_the_results": {"notes": ["By Löwdin's projections, Ga's p orbital along the axis of Vzz holds 0.97 electrons, and the two across it 0.84 each on average. These counts move charge from anions to cations, so they compare only between sites with like neighbours, and to about 0.03 electron. In our tests an imbalance of under 0.2 electron followed the gradient poorly.", "At Zr and Ag, a coarser mesh of k-points may change the gradient by up to a quarter, or by 0.04 × 10²¹ V/m² where it is small."]}, "run_times": {"this_property": ["r²SCAN single point with electric field gradients (10 atoms, 2,106 k-points): 16 s on 16 vCPUs (AMD EPYC).", "r²SCAN single point with electric field gradients (10 atoms, 980 k-points): 29 s on 4 vCPUs (AMD EPYC).", "r²SCAN single point (10 atoms, 504 k-points): 26 s on 4 vCPUs (AMD EPYC).", "Together these used 7.9 vCPU-minutes."]}}